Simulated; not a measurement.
{"material": "amorphous Ti₀.₇Y₀.₃O₁.₈₅ on 4H-SiC", "family": "amorphous insulators on GaN and silicon carbide", "design": {"channel": "4H-SiC", "host": "Ti", "guest": "Y", "share": 0.3, "nitrogen": 0}, "what": "one periodic stack of amorphous Ti₀.₇Y₀.₃O₁.₈₅ and 4H-SiC(0001), with two interfaces", "formula": "Ti23Y10C120H24O73Si120", "method": "Quenched from the melt with the learned potential PET-MAD, and partly relaxed in r²SCAN with the channel's inner planes held. The barriers use this stack's line-up, HSE06 edges for the channel, and dielectric-dependent PBE0 edges for the vibrating glass. The channel is two mirrored halves, whose backs are capped with hydrogen and face each other across a gap.", "check_against_measurements": {"summary": "Barriers for holes were compared with 18 photoemission values from three groups, mostly of simple oxides on GaN. A change of insulator within one group's values was 0.63 eV off, against 1.03 eV for predicting no change, but among the metal oxides alone it was hardly better than predicting no change. Barriers for electrons failed the same check (1.6 eV off, no better than no change), and oxynitrides, the interface's own dipole and the other properties are unchecked.", "properties": {"barrier for holes": {"bar": "missed, with an error in a change of 0.63 eV, where 0.5 was allowed and predicting no change gives 1.03", "least_change_taken_as_resolved": "0.65 eV"}}, "failed": {"barrier for electrons": "an error in a change of 1.63 eV, against a bar of 0.50 and 1.60 for predicting no change"}}, "known_limit": "Against 12 measured cases on GaN and SiC, ten of this method's conduction edges were within about 0.8 eV, as often high as low. MgO's was about 3 eV too low, and that of an oxide of Al and Ti 1.5 eV too high. So a change in the barrier for electrons between insulators was no better than predicting none.", "caveats": ["By our own rule, a cell is partly crystallised if its cations' strongest Bragg peak is over half a perfect crystal's. Glassy ones have 0.15 to 0.4 of it, and some lie between.", "The hybrid's gaps of these glasses can miss those of real films by about 2 eV either way. Silica's is 9.9 eV against a measured 8.9 (Afanas'ev and Stesmans, 2000), and MgO's barriers on GaN are 2.3 eV for holes and 0.1 for electrons, against a measured 1.2 and 2.8 (Supardan and colleagues, 2019)."], "quench_ps": 13.8, "partly_crystallised": false, "strongest_bragg_peak_of_the_cations": 0.345, "barriers_ev": {"electrons": -0.329, "holes": 2.095}, "r2scan_gap_at_one_k_point_ev": 1.557, "largest_force_left_ev_angstrom": 0.061, "structure_from_learned_potential": {"lattice_angstrom": [[9.228, 5.328, 0.0], [-9.228, 5.328, 0.0], [0.0, 0.0, 43.457]], "sites_fractional": [["Si", 0.0022, 0.5028, 0.6302], ["Si", 0.162, 0.8329, 0.6298], ["Si", 0.9969, 0.9997, 0.6319], ["Si", 0.1642, 0.3324, 0.6312], ["Si", 0.3324, 0.6717, 0.6305], ["Si", 0.3364, 0.1726, 0.6326], ["Si", 0.4974, 0.5034, 0.6313], ["Si", 0.6644, 0.8337, 0.63], ["Si", 0.4985, 0.0026, 0.6299], ["Si", 0.6664, 0.3369, 0.6297], ["Si", 0.8321, 0.6667, 0.6296], ["Si", 0.8292, 0.1676, 0.6311], ["C", 0.167, 0.669, 0.6151], ["C", 0.3311, 0.0032, 0.6171], ["C", 0.1671, 0.1671, 0.6173], ["C", 0.3306, 0.502, 0.617], ["C", 0.4989, 0.8355, 0.6159], ["C", 0.4992, 0.3378, 0.6164], ["C", 0.6644, 0.6665, 0.6161], ["C", 0.8311, 0.0008, 0.6165], ["C", 0.6646, 0.169, 0.6159], ["C", 0.8346, 0.5012, 0.6159], ["C", 0.997, 0.8345, 0.616], ["C", 0.999, 0.3336, 0.6167], ["Si", 0.1669, 0.6669, 0.5724], ["Si", 0.3328, 0.001, 0.5731], ["Si", 0.1669, 0.1666, 0.5734], ["Si", 0.3326, 0.5002, 0.5731], ["Si", 0.4997, 0.8337, 0.5725], ["Si", 0.4994, 0.3341, 0.5729], ["Si", 0.6661, 0.6663, 0.5727], ["Si", 0.833, 0.0001, 0.5731], ["Si", 0.6664, 0.167, 0.5726], ["Si", 0.8337, 0.5001, 0.5726], ["Si", 0.9994, 0.8338, 0.5727], ["Si", 1.0, 0.3332, 0.573], ["C", 0.1667, 0.5, 0.5583], ["C", 0.3333, 0.8333, 0.5583], ["C", 0.1667, 1.0, 0.5583], ["C", 0.3333, 0.3333, 0.5583], ["C", 0.5, 0.6667, 0.5583], ["C", 0.5, 0.1667, 0.5583], ["C", 0.6667, 0.5, 0.5583], ["C", 0.8333, 0.8333, 0.5583], ["C", 0.6667, 1.0, 0.5583], ["C", 0.8333, 0.3333, 0.5583], ["C", 0.0, 0.6667, 0.5583], ["C", 0.0, 0.1667, 0.5583], ["Si", 0.1667, 0.5, 0.5147], ["Si", 0.3333, 0.8333, 0.5147], ["Si", 0.1667, 1.0, 0.5147], ["Si", 0.3333, 0.3333, 0.5147], ["Si", 0.5, 0.6667, 0.5147], ["Si", 0.5, 0.1667, 0.5147], ["Si", 0.6667, 0.5, 0.5147], ["Si", 0.8333, 0.8333, 0.5147], ["Si", 0.6667, 1.0, 0.5147], ["Si", 0.8333, 0.3333, 0.5147], ["Si", 0.0, 0.6667, 0.5147], ["Si", 0.0, 0.1667, 0.5147], ["C", 0.1667, 0.6667, 0.5002], ["C", 0.3333, 0.0, 0.5002], ["C", 0.1667, 0.1667, 0.5002], ["C", 0.3333, 0.5, 0.5002], ["C", 0.5, 0.8333, 0.5002], ["C", 0.5, 0.3333, 0.5002], ["C", 0.6667, 0.6667, 0.5002], ["C", 0.8333, 0.0, 0.5002], ["C", 0.6667, 0.1667, 0.5002], ["C", 0.8333, 0.5, 0.5002], ["C", 0.0, 0.8333, 0.5002], ["C", 0.0, 0.3333, 0.5002], ["Si", 0.1667, 0.6667, 0.4568], ["Si", 0.3333, 0.0, 0.4568], ["Si", 0.1667, 0.1667, 0.4568], ["Si", 0.3333, 0.5, 0.4568], ["Si", 0.5, 0.8333, 0.4568], ["Si", 0.5, 0.3333, 0.4568], ["Si", 0.6667, 0.6667, 0.4568], ["Si", 0.8333, 0.0, 0.4568], ["Si", 0.6667, 0.1667, 0.4568], ["Si", 0.8333, 0.5, 0.4568], ["Si", 0.0, 0.8333, 0.4568], ["Si", 0.0, 0.3333, 0.4568], ["C", 1.0, 0.5, 0.4424], ["C", 0.1667, 0.8333, 0.4424], ["C", 0.0, 0.0, 0.4424], ["C", 0.1667, 0.3333, 0.4424], ["C", 0.3333, 0.6667, 0.4424], ["C", 0.3333, 0.1667, 0.4424], ["C", 0.5, 0.5, 0.4424], ["C", 0.6667, 0.8333, 0.4424], ["C", 0.5, 1.0, 0.4424], ["C", 0.6667, 0.3333, 0.4424], ["C", 0.8333, 0.6667, 0.4424], ["C", 0.8333, 0.1667, 0.4424], ["Si", 1.0, 0.5, 0.3988], ["Si", 0.1667, 0.8333, 0.3988], ["Si", 0.0, 0.0, 0.3988], ["Si", 0.1667, 0.3333, 0.3988], ["Si", 0.3333, 0.6667, 0.3988], ["Si", 0.3333, 0.1667, 0.3988], ["Si", 0.5, 0.5, 0.3988], ["Si", 0.6667, 0.8333, 0.3988], ["Si", 0.5, 1.0, 0.3988], ["Si", 0.6667, 0.3333, 0.3988], ["Si", 0.8333, 0.6667, 0.3988], ["Si", 0.8333, 0.1667, 0.3988], ["C", 0.1667, 0.6667, 0.3843], ["C", 0.3333, 0.0, 0.3843], ["C", 0.1667, 0.1667, 0.3843], ["C", 0.3333, 0.5, 0.3843], ["C", 0.5, 0.8333, 0.3843], ["C", 0.5, 0.3333, 0.3843], ["C", 0.6667, 0.6667, 0.3843], ["C", 0.8333, 0.0, 0.3843], ["C", 0.6667, 0.1667, 0.3843], ["C", 0.8333, 0.5, 0.3843], ["C", 0.0, 0.8333, 0.3843], ["C", 0.0, 0.3333, 0.3843], ["H", 0.1667, 0.6667, 0.3597], ["H", 0.3333, 0.0, 0.3597], ["H", 0.1667, 0.1667, 0.3597], ["H", 0.3333, 0.5, 0.3597], ["H", 0.5, 0.8333, 0.3597], ["H", 0.5, 0.3333, 0.3597], ["H", 0.6667, 0.6667, 0.3597], ["H", 0.8333, 0.0, 0.3597], ["H", 0.6667, 0.1667, 0.3597], ["H", 0.8333, 0.5, 0.3597], ["H", 0.0, 0.8333, 0.3597], ["H", 0.0, 0.3333, 0.3597], ["Si", 0.001, 0.5015, 0.9991], ["Si", 0.1686, 0.8352, 0.9993], ["Si", 0.0059, 0.0036, 0.9988], ["Si", 0.1667, 0.3374, 0.0006], ["Si", 0.3363, 0.67, 0.0014], ["Si", 0.3354, 0.1694, 0.0005], ["Si", 0.5007, 0.4999, 0.999], ["Si", 0.6679, 0.832, 0.9988], ["Si", 0.499, 0.0024, 0.0007], ["Si", 0.6668, 0.3342, 0.9987], ["Si", 0.8352, 0.6678, 0.001], ["Si", 0.8308, 0.1671, 0.9979], ["C", 0.1673, 0.6683, 0.0142], ["C", 0.3324, 0.0007, 0.0149], ["C", 0.1683, 0.1705, 0.0144], ["C", 0.3347, 0.5025, 0.0146], ["C", 0.503, 0.8361, 0.0142], ["C", 0.5017, 0.3347, 0.0144], ["C", 0.6674, 0.667, 0.0142], ["C", 0.8355, 0.0013, 0.0124], ["C", 0.667, 0.1674, 0.0141], ["C", 0.8347, 0.5002, 0.0139], ["C", 0.0029, 0.8363, 0.0141], ["C", 0.9973, 0.3334, 0.0139], ["Si", 0.1664, 0.6669, 0.0578], ["Si", 0.333, 0.0001, 0.0581], ["Si", 0.1668, 0.1673, 0.0578], ["Si", 0.3336, 0.5003, 0.0579], ["Si", 0.5008, 0.8339, 0.0579], ["Si", 0.5004, 0.3336, 0.0576], ["Si", 0.6666, 0.6666, 0.0577], ["Si", 0.8338, 0.0004, 0.057], ["Si", 0.6669, 0.167, 0.0576], ["Si", 0.8335, 0.4996, 0.0576], ["Si", 0.0008, 0.8342, 0.0577], ["Si", 0.999, 0.3332, 0.0576], ["C", 0.1667, 0.5, 0.0723], ["C", 0.3333, 0.8333, 0.0723], ["C", 0.1667, 1.0, 0.0723], ["C", 0.3333, 0.3333, 0.0723], ["C", 0.5, 0.6667, 0.0723], ["C", 0.5, 0.1667, 0.0723], ["C", 0.6667, 0.5, 0.0723], ["C", 0.8333, 0.8333, 0.0723], ["C", 0.6667, 1.0, 0.0723], ["C", 0.8333, 0.3333, 0.0723], ["C", 0.0, 0.6667, 0.0723], ["C", 0.0, 0.1667, 0.0723], ["Si", 0.1667, 0.5, 0.1159], ["Si", 0.3333, 0.8333, 0.1159], ["Si", 0.1667, 1.0, 0.1159], ["Si", 0.3333, 0.3333, 0.1159], ["Si", 0.5, 0.6667, 0.1159], ["Si", 0.5, 0.1667, 0.1159], ["Si", 0.6667, 0.5, 0.1159], ["Si", 0.8333, 0.8333, 0.1159], ["Si", 0.6667, 1.0, 0.1159], ["Si", 0.8333, 0.3333, 0.1159], ["Si", 0.0, 0.6667, 0.1159], ["Si", 0.0, 0.1667, 0.1159], ["C", 0.1667, 0.6667, 0.1304], ["C", 0.3333, 0.0, 0.1304], ["C", 0.1667, 0.1667, 0.1304], ["C", 0.3333, 0.5, 0.1304], ["C", 0.5, 0.8333, 0.1304], ["C", 0.5, 0.3333, 0.1304], ["C", 0.6667, 0.6667, 0.1304], ["C", 0.8333, 0.0, 0.1304], ["C", 0.6667, 0.1667, 0.1304], ["C", 0.8333, 0.5, 0.1304], ["C", 0.0, 0.8333, 0.1304], ["C", 0.0, 0.3333, 0.1304], ["Si", 0.1667, 0.6667, 0.1738], ["Si", 0.3333, 0.0, 0.1738], ["Si", 0.1667, 0.1667, 0.1738], ["Si", 0.3333, 0.5, 0.1738], ["Si", 0.5, 0.8333, 0.1738], ["Si", 0.5, 0.3333, 0.1738], ["Si", 0.6667, 0.6667, 0.1738], ["Si", 0.8333, 0.0, 0.1738], ["Si", 0.6667, 0.1667, 0.1738], ["Si", 0.8333, 0.5, 0.1738], ["Si", 0.0, 0.8333, 0.1738], ["Si", 0.0, 0.3333, 0.1738], ["C", 1.0, 0.5, 0.1882], ["C", 0.1667, 0.8333, 0.1882], ["C", 0.0, 0.0, 0.1882], ["C", 0.1667, 0.3333, 0.1882], ["C", 0.3333, 0.6667, 0.1882], ["C", 0.3333, 0.1667, 0.1882], ["C", 0.5, 0.5, 0.1882], ["C", 0.6667, 0.8333, 0.1882], ["C", 0.5, 1.0, 0.1882], ["C", 0.6667, 0.3333, 0.1882], ["C", 0.8333, 0.6667, 0.1882], ["C", 0.8333, 0.1667, 0.1882], ["Si", 1.0, 0.5, 0.2318], ["Si", 0.1667, 0.8333, 0.2318], ["Si", 0.0, 0.0, 0.2318], ["Si", 0.1667, 0.3333, 0.2318], ["Si", 0.3333, 0.6667, 0.2318], ["Si", 0.3333, 0.1667, 0.2318], ["Si", 0.5, 0.5, 0.2318], ["Si", 0.6667, 0.8333, 0.2318], ["Si", 0.5, 1.0, 0.2318], ["Si", 0.6667, 0.3333, 0.2318], ["Si", 0.8333, 0.6667, 0.2318], ["Si", 0.8333, 0.1667, 0.2318], ["C", 0.1667, 0.6667, 0.2463], ["C", 0.3333, 0.0, 0.2463], ["C", 0.1667, 0.1667, 0.2463], ["C", 0.3333, 0.5, 0.2463], ["C", 0.5, 0.8333, 0.2463], ["C", 0.5, 0.3333, 0.2463], ["C", 0.6667, 0.6667, 0.2463], ["C", 0.8333, 0.0, 0.2463], ["C", 0.6667, 0.1667, 0.2463], ["C", 0.8333, 0.5, 0.2463], ["C", 0.0, 0.8333, 0.2463], ["C", 0.0, 0.3333, 0.2463], ["H", 0.1667, 0.6667, 0.2709], ["H", 0.3333, 0.0, 0.2709], ["H", 0.1667, 0.1667, 0.2709], ["H", 0.3333, 0.5, 0.2709], ["H", 0.5, 0.8333, 0.2709], ["H", 0.5, 0.3333, 0.2709], ["H", 0.6667, 0.6667, 0.2709], ["H", 0.8333, 0.0, 0.2709], ["H", 0.6667, 0.1667, 0.2709], ["H", 0.8333, 0.5, 0.2709], ["H", 0.0, 0.8333, 0.2709], ["H", 0.0, 0.3333, 0.2709], ["O", 0.0285, 0.015, 0.9609], ["O", 0.6581, 0.2351, 0.7835], ["Ti", 0.6902, 0.796, 0.8196], ["O", 0.8268, 0.1699, 0.6681], ["O", 0.2864, 0.8637, 0.7175], ["O", 0.21, 0.4289, 0.9095], ["Y", 0.9572, 0.136, 0.6987], ["O", 0.0702, 0.0096, 0.8581], ["Y", 0.4069, 0.391, 0.9205], ["O", 0.9413, 0.7375, 0.7283], ["O", 0.645, 0.8151, 0.6675], ["O", 0.3405, 0.793, 0.844], ["O", 0.8392, 0.9989, 0.7409], ["Y", 0.1514, 0.7941, 0.7605], ["O", 0.9304, 0.2417, 0.8864], ["O", 0.7259, 0.4286, 0.7247], ["O", 0.0872, 0.8041, 0.8096], ["O", 0.2261, 0.6804, 0.9106], ["O", 0.1565, 0.2608, 0.7298], ["O", 0.8797, 0.5212, 0.9047], ["O", 0.1622, 0.3514, 0.963], ["O", 0.8259, 0.9484, 0.9033], ["O", 0.6667, 0.3278, 0.9617], ["Y", 0.2035, 0.8913, 0.8604], ["Ti", 0.4632, 0.1567, 0.8005], ["O", 0.569, 0.4489, 0.877], ["O", 0.3215, 0.1531, 0.7785], ["O", 0.6907, 0.2616, 0.8767], ["O", 0.3113, 0.9596, 0.9095], ["O", 0.6137, 0.895, 0.7964], ["Y", 0.9962, 0.1733, 0.9278], ["O", 0.2905, 0.3868, 0.7836], ["O", 0.352, 0.5381, 0.7175], ["Ti", 0.9358, 0.6873, 0.928], ["O", 0.3934, 0.9559, 0.788], ["O", 0.4875, 0.0007, 0.963], ["O", 0.1021, 0.6006, 0.7274], ["O", 0.1659, 0.3232, 0.6695], ["O", 0.9912, 0.0013, 0.669], ["Ti", 0.1659, 0.6763, 0.6893], ["O", 0.1482, 0.8136, 0.6669], ["O", 0.7496, 0.6899, 0.8449], ["O", 0.5141, 0.3487, 0.8178], ["O", 0.0856, 0.4816, 0.8523], ["Y", 0.1735, 0.4728, 0.7542], ["Ti", 0.4069, 0.44, 0.8173], ["Y", 0.8012, 0.1168, 0.785], ["Ti", 0.7689, 0.5531, 0.8756], ["O", 0.4818, 0.6437, 0.824], ["Y", 0.3077, 0.5929, 0.8699], ["O", 0.1897, 0.1639, 0.9115], ["O", 0.9716, 0.7292, 0.8611], ["O", 0.2648, 0.6711, 0.7811], ["Ti", 0.7974, 0.3923, 0.7612], ["O", 0.662, 0.3434, 0.6672], ["O", 0.3621, 0.1995, 0.6707], ["O", 0.0219, 0.5193, 0.6678], ["O", 0.8239, 0.6569, 0.6671], ["Ti", 0.1814, 0.5311, 0.9393], ["O", 0.8252, 0.1663, 0.9598], ["O", 0.2825, 0.3722, 0.8487], ["O", 0.6629, 0.8212, 0.9612], ["O", 0.0293, 0.1511, 0.794], ["O", 0.898, 0.5626, 0.7811], ["Ti", 0.6419, 0.8058, 0.9197], ["O", 0.3346, 0.6768, 0.9628], ["Ti", 0.9038, 0.6717, 0.8178], ["O", 0.9175, 0.3193, 0.7547], ["O", 0.6877, 0.6967, 0.7221], ["Ti", 0.8981, 0.362, 0.8585], ["Ti", 0.5342, 0.6988, 0.6991], ["O", 0.8476, 0.6706, 0.9637], ["Ti", 0.1661, 0.1687, 0.7674], ["O", 0.495, 0.4951, 0.9622], ["Ti", 0.8685, 0.851, 0.7497], ["Ti", 0.4074, 0.8066, 0.805], ["Ti", 0.5255, 0.2581, 0.8681], ["Ti", 0.471, 0.9563, 0.7078], ["O", 0.0179, 0.5102, 0.9606], ["O", 0.447, 0.3416, 0.7215], ["O", 0.8118, 0.9502, 0.8416], ["Y", 0.6493, 0.1789, 0.9281], ["O", 0.8071, 0.7726, 0.7891], ["O", 0.8211, 0.4854, 0.8397], ["O", 0.5505, 0.1369, 0.7236], ["O", 0.332, 0.6837, 0.6691], ["O", 0.1751, 0.8396, 0.9609], ["Ti", 0.3616, 0.8548, 0.9328], ["Ti", 0.5333, 0.2639, 0.6989], ["O", 0.5348, 0.8368, 0.7219], ["O", 0.484, 0.5097, 0.6698], ["Ti", 0.3223, 0.3723, 0.6989], ["O", 0.4967, 0.0056, 0.6674], ["O", 0.8727, 0.2431, 0.8264], ["Y", 0.0455, 0.1975, 0.846], ["O", 0.4062, 0.096, 0.8416], ["O", 0.7828, 0.6948, 0.9055], ["O", 0.4682, 0.2194, 0.9067], ["O", 0.0453, 0.8684, 0.9099], ["Ti", 0.1948, 0.0289, 0.9345], ["O", 0.0681, 0.9708, 0.7548], ["Ti", 0.7894, 0.6106, 0.7068], ["O", 0.4997, 0.642, 0.9026], ["O", 0.5408, 0.9096, 0.9141], ["O", 0.3281, 0.1623, 0.9629], ["Ti", 0.8988, 0.8679, 0.8738]]}, "structure_after_r2scan": {"lattice_angstrom": [[9.228, 5.328, 0.0], [-9.228, 5.328, 0.0], [0.0, 0.0, 43.457]], "sites_fractional": [["Si", 0.0005, 0.5005, 0.6305], ["Si", 0.1622, 0.8305, 0.6305], ["Si", 0.9968, 0.9972, 0.6318], ["Si", 0.165, 0.3298, 0.6318], ["Si", 0.3316, 0.669, 0.6309], ["Si", 0.334, 0.1682, 0.6309], ["Si", 0.4982, 0.5002, 0.6306], ["Si", 0.6636, 0.8302, 0.631], ["Si", 0.4977, 0.003, 0.6302], ["Si", 0.6671, 0.3357, 0.6297], ["Si", 0.8318, 0.6646, 0.6296], ["Si", 0.8297, 0.1647, 0.6318], ["C", 0.1663, 0.6665, 0.6155], ["C", 0.3301, 0.9998, 0.6167], ["C", 0.1658, 0.165, 0.6169], ["C", 0.3309, 0.5003, 0.6174], ["C", 0.4988, 0.835, 0.617], ["C", 0.4995, 0.3348, 0.6161], ["C", 0.6646, 0.665, 0.6161], ["C", 0.8301, 0.9979, 0.6169], ["C", 0.6652, 0.1676, 0.6163], ["C", 0.834, 0.4994, 0.6158], ["C", 0.9976, 0.8324, 0.6163], ["C", 0.9991, 0.3319, 0.6174], ["Si", 0.1667, 0.6664, 0.5725], ["Si", 0.3324, 0.9999, 0.5729], ["Si", 0.1664, 0.1661, 0.5732], ["Si", 0.3324, 0.4998, 0.5731], ["Si", 0.4998, 0.8338, 0.573], ["Si", 0.4998, 0.3337, 0.5726], ["Si", 0.6663, 0.6663, 0.5727], ["Si", 0.8326, 0.9993, 0.5733], ["Si", 0.6666, 0.1667, 0.5728], ["Si", 0.8336, 0.4997, 0.5725], ["Si", 0.9996, 0.8334, 0.5729], ["Si", 0.0001, 0.3329, 0.5733], ["C", 0.1667, 0.5, 0.5583], ["C", 0.3333, 0.8333, 0.5583], ["C", 0.1667, 1.0, 0.5583], ["C", 0.3333, 0.3333, 0.5583], ["C", 0.5, 0.6667, 0.5583], ["C", 0.5, 0.1667, 0.5583], ["C", 0.6667, 0.5, 0.5583], ["C", 0.8333, 0.8333, 0.5583], ["C", 0.6667, 1.0, 0.5583], ["C", 0.8333, 0.3333, 0.5583], ["C", 0.0, 0.6667, 0.5583], ["C", 0.0, 0.1667, 0.5583], ["Si", 0.1667, 0.5, 0.5147], ["Si", 0.3333, 0.8333, 0.5147], ["Si", 0.1667, 1.0, 0.5147], ["Si", 0.3333, 0.3333, 0.5147], ["Si", 0.5, 0.6667, 0.5147], ["Si", 0.5, 0.1667, 0.5147], ["Si", 0.6667, 0.5, 0.5147], ["Si", 0.8333, 0.8333, 0.5147], ["Si", 0.6667, 1.0, 0.5147], ["Si", 0.8333, 0.3333, 0.5147], ["Si", 0.0, 0.6667, 0.5147], ["Si", 0.0, 0.1667, 0.5147], ["C", 0.1667, 0.6667, 0.5002], ["C", 0.3333, 0.0, 0.5002], ["C", 0.1667, 0.1667, 0.5002], ["C", 0.3333, 0.5, 0.5002], ["C", 0.5, 0.8333, 0.5002], ["C", 0.5, 0.3333, 0.5002], ["C", 0.6667, 0.6667, 0.5002], ["C", 0.8333, 0.0, 0.5002], ["C", 0.6667, 0.1667, 0.5002], ["C", 0.8333, 0.5, 0.5002], ["C", 0.0, 0.8333, 0.5002], ["C", 0.0, 0.3333, 0.5002], ["Si", 0.1667, 0.6667, 0.4568], ["Si", 0.3333, 0.0, 0.4568], ["Si", 0.1667, 0.1667, 0.4568], ["Si", 0.3333, 0.5, 0.4568], ["Si", 0.5, 0.8333, 0.4568], ["Si", 0.5, 0.3333, 0.4568], ["Si", 0.6667, 0.6667, 0.4568], ["Si", 0.8333, 0.0, 0.4568], ["Si", 0.6667, 0.1667, 0.4568], ["Si", 0.8333, 0.5, 0.4568], ["Si", 0.0, 0.8333, 0.4568], ["Si", 0.0, 0.3333, 0.4568], ["C", 1.0, 0.5, 0.4424], ["C", 0.1667, 0.8333, 0.4424], ["C", 0.0, 0.0, 0.4424], ["C", 0.1667, 0.3333, 0.4424], ["C", 0.3333, 0.6667, 0.4424], ["C", 0.3333, 0.1667, 0.4424], ["C", 0.5, 0.5, 0.4424], ["C", 0.6667, 0.8333, 0.4424], ["C", 0.5, 1.0, 0.4424], ["C", 0.6667, 0.3333, 0.4424], ["C", 0.8333, 0.6667, 0.4424], ["C", 0.8333, 0.1667, 0.4424], ["Si", 1.0, 0.5, 0.3988], ["Si", 0.1667, 0.8333, 0.3988], ["Si", 0.0, 0.0, 0.3988], ["Si", 0.1667, 0.3333, 0.3988], ["Si", 0.3333, 0.6667, 0.3988], ["Si", 0.3333, 0.1667, 0.3988], ["Si", 0.5, 0.5, 0.3988], ["Si", 0.6667, 0.8333, 0.3988], ["Si", 0.5, 1.0, 0.3988], ["Si", 0.6667, 0.3333, 0.3988], ["Si", 0.8333, 0.6667, 0.3988], ["Si", 0.8333, 0.1667, 0.3988], ["C", 0.1667, 0.6667, 0.3843], ["C", 0.3333, 0.0, 0.3843], ["C", 0.1667, 0.1667, 0.3843], ["C", 0.3333, 0.5, 0.3843], ["C", 0.5, 0.8333, 0.3843], ["C", 0.5, 0.3333, 0.3843], ["C", 0.6667, 0.6667, 0.3843], ["C", 0.8333, 0.0, 0.3843], ["C", 0.6667, 0.1667, 0.3843], ["C", 0.8333, 0.5, 0.3843], ["C", 0.0, 0.8333, 0.3843], ["C", 0.0, 0.3333, 0.3843], ["H", 0.1667, 0.6667, 0.3597], ["H", 0.3333, 0.0, 0.3597], ["H", 0.1667, 0.1667, 0.3597], ["H", 0.3333, 0.5, 0.3597], ["H", 0.5, 0.8333, 0.3597], ["H", 0.5, 0.3333, 0.3597], ["H", 0.6667, 0.6667, 0.3597], ["H", 0.8333, 0.0, 0.3597], ["H", 0.6667, 0.1667, 0.3597], ["H", 0.8333, 0.5, 0.3597], ["H", 0.0, 0.8333, 0.3597], ["H", 0.0, 0.3333, 0.3597], ["Si", 0.0025, 0.5013, 0.9993], ["Si", 0.1721, 0.8345, 0.0002], ["Si", 0.0047, 1.0, 0.9992], ["Si", 0.1661, 0.3348, 0.001], ["Si", 0.336, 0.6676, 0.0017], ["Si", 0.3344, 0.1668, 0.9999], ["Si", 0.4998, 0.4973, 0.9991], ["Si", 0.6674, 0.8302, 0.9989], ["Si", 0.5003, 0.0015, 0.0004], ["Si", 0.6667, 0.3329, 0.9989], ["Si", 0.8348, 0.6654, 0.001], ["Si", 0.8325, 0.166, 0.9981], ["C", 0.1682, 0.6667, 0.0146], ["C", 0.3348, 0.0011, 0.015], ["C", 0.1679, 0.168, 0.0143], ["C", 0.3346, 0.5005, 0.0146], ["C", 0.5027, 0.8346, 0.014], ["C", 0.5008, 0.3324, 0.0142], ["C", 0.6672, 0.6652, 0.014], ["C", 0.8353, 0.9994, 0.0125], ["C", 0.668, 0.1664, 0.0138], ["C", 0.8351, 0.4988, 0.014], ["C", 0.0033, 0.8336, 0.014], ["C", 0.9978, 0.3328, 0.014], ["Si", 0.1665, 0.6665, 0.058], ["Si", 0.3337, 0.0004, 0.0581], ["Si", 0.1669, 0.1669, 0.0578], ["Si", 0.3337, 0.4999, 0.058], ["Si", 0.5007, 0.8336, 0.0578], ["Si", 0.5, 0.3329, 0.0575], ["Si", 0.6665, 0.6662, 0.0576], ["Si", 0.8337, 0.9999, 0.057], ["Si", 0.667, 0.1667, 0.0575], ["Si", 0.8336, 0.4992, 0.0576], ["Si", 0.0008, 0.8337, 0.0577], ["Si", 0.9988, 0.3331, 0.0576], ["C", 0.1667, 0.5, 0.0723], ["C", 0.3333, 0.8333, 0.0723], ["C", 0.1667, 1.0, 0.0723], ["C", 0.3333, 0.3333, 0.0723], ["C", 0.5, 0.6667, 0.0723], ["C", 0.5, 0.1667, 0.0723], ["C", 0.6667, 0.5, 0.0723], ["C", 0.8333, 0.8333, 0.0723], ["C", 0.6667, 1.0, 0.0723], ["C", 0.8333, 0.3333, 0.0723], ["C", 0.0, 0.6667, 0.0723], ["C", 0.0, 0.1667, 0.0723], ["Si", 0.1667, 0.5, 0.1159], ["Si", 0.3333, 0.8333, 0.1159], ["Si", 0.1667, 1.0, 0.1159], ["Si", 0.3333, 0.3333, 0.1159], ["Si", 0.5, 0.6667, 0.1159], ["Si", 0.5, 0.1667, 0.1159], ["Si", 0.6667, 0.5, 0.1159], ["Si", 0.8333, 0.8333, 0.1159], ["Si", 0.6667, 1.0, 0.1159], ["Si", 0.8333, 0.3333, 0.1159], ["Si", 0.0, 0.6667, 0.1159], ["Si", 0.0, 0.1667, 0.1159], ["C", 0.1667, 0.6667, 0.1304], ["C", 0.3333, 0.0, 0.1304], ["C", 0.1667, 0.1667, 0.1304], ["C", 0.3333, 0.5, 0.1304], ["C", 0.5, 0.8333, 0.1304], ["C", 0.5, 0.3333, 0.1304], ["C", 0.6667, 0.6667, 0.1304], ["C", 0.8333, 0.0, 0.1304], ["C", 0.6667, 0.1667, 0.1304], ["C", 0.8333, 0.5, 0.1304], ["C", 0.0, 0.8333, 0.1304], ["C", 0.0, 0.3333, 0.1304], ["Si", 0.1667, 0.6667, 0.1738], ["Si", 0.3333, 0.0, 0.1738], ["Si", 0.1667, 0.1667, 0.1738], ["Si", 0.3333, 0.5, 0.1738], ["Si", 0.5, 0.8333, 0.1738], ["Si", 0.5, 0.3333, 0.1738], ["Si", 0.6667, 0.6667, 0.1738], ["Si", 0.8333, 0.0, 0.1738], ["Si", 0.6667, 0.1667, 0.1738], ["Si", 0.8333, 0.5, 0.1738], ["Si", 0.0, 0.8333, 0.1738], ["Si", 0.0, 0.3333, 0.1738], ["C", 1.0, 0.5, 0.1882], ["C", 0.1667, 0.8333, 0.1882], ["C", 0.0, 0.0, 0.1882], ["C", 0.1667, 0.3333, 0.1882], ["C", 0.3333, 0.6667, 0.1882], ["C", 0.3333, 0.1667, 0.1882], ["C", 0.5, 0.5, 0.1882], ["C", 0.6667, 0.8333, 0.1882], ["C", 0.5, 1.0, 0.1882], ["C", 0.6667, 0.3333, 0.1882], ["C", 0.8333, 0.6667, 0.1882], ["C", 0.8333, 0.1667, 0.1882], ["Si", 1.0, 0.5, 0.2318], ["Si", 0.1667, 0.8333, 0.2318], ["Si", 0.0, 0.0, 0.2318], ["Si", 0.1667, 0.3333, 0.2318], ["Si", 0.3333, 0.6667, 0.2318], ["Si", 0.3333, 0.1667, 0.2318], ["Si", 0.5, 0.5, 0.2318], ["Si", 0.6667, 0.8333, 0.2318], ["Si", 0.5, 1.0, 0.2318], ["Si", 0.6667, 0.3333, 0.2318], ["Si", 0.8333, 0.6667, 0.2318], ["Si", 0.8333, 0.1667, 0.2318], ["C", 0.1667, 0.6667, 0.2463], ["C", 0.3333, 0.0, 0.2463], ["C", 0.1667, 0.1667, 0.2463], ["C", 0.3333, 0.5, 0.2463], ["C", 0.5, 0.8333, 0.2463], ["C", 0.5, 0.3333, 0.2463], ["C", 0.6667, 0.6667, 0.2463], ["C", 0.8333, 0.0, 0.2463], ["C", 0.6667, 0.1667, 0.2463], ["C", 0.8333, 0.5, 0.2463], ["C", 0.0, 0.8333, 0.2463], ["C", 0.0, 0.3333, 0.2463], ["H", 0.1667, 0.6667, 0.2709], ["H", 0.3333, 0.0, 0.2709], ["H", 0.1667, 0.1667, 0.2709], ["H", 0.3333, 0.5, 0.2709], ["H", 0.5, 0.8333, 0.2709], ["H", 0.5, 0.3333, 0.2709], ["H", 0.6667, 0.6667, 0.2709], ["H", 0.8333, 0.0, 0.2709], ["H", 0.6667, 0.1667, 0.2709], ["H", 0.8333, 0.5, 0.2709], ["H", 0.0, 0.8333, 0.2709], ["H", 0.0, 0.3333, 0.2709], ["O", 0.0252, 0.006, 0.9612], ["O", 0.6734, 0.2064, 0.7836], ["Ti", 0.7037, 0.7617, 0.8181], ["O", 0.8267, 0.1618, 0.6689], ["O", 0.2935, 0.8458, 0.7187], ["O", 0.2122, 0.4123, 0.9103], ["Y", 0.9609, 0.1295, 0.6993], ["O", 0.0725, 0.9614, 0.8599], ["Y", 0.4093, 0.3683, 0.9222], ["O", 0.9507, 0.7021, 0.7255], ["O", 0.6429, 0.8061, 0.6686], ["O", 0.3582, 0.7639, 0.8437], ["O", 0.8576, 0.9713, 0.7403], ["Y", 0.1628, 0.7594, 0.7623], ["O", 0.9337, 0.2094, 0.8848], ["O", 0.748, 0.4008, 0.7258], ["O", 0.1016, 0.7724, 0.8118], ["O", 0.2349, 0.6703, 0.9095], ["O", 0.1726, 0.2312, 0.7288], ["O", 0.8635, 0.4669, 0.9064], ["O", 0.1586, 0.3449, 0.9633], ["O", 0.8208, 0.9093, 0.903], ["O", 0.6668, 0.3288, 0.9618], ["Y", 0.2086, 0.8472, 0.8605], ["Ti", 0.4737, 0.122, 0.7997], ["O", 0.564, 0.4195, 0.8741], ["O", 0.3388, 0.123, 0.776], ["O", 0.6916, 0.2494, 0.8736], ["O", 0.301, 0.9433, 0.9092], ["O", 0.6296, 0.8663, 0.7964], ["Y", 0.0022, 0.1658, 0.9288], ["O", 0.3027, 0.3533, 0.7833], ["O", 0.3712, 0.5105, 0.7179], ["Ti", 0.9176, 0.6445, 0.9284], ["O", 0.4039, 0.9222, 0.7885], ["O", 0.4937, 0.0008, 0.9624], ["O", 0.1226, 0.5781, 0.7275], ["O", 0.1708, 0.3169, 0.6701], ["O", 0.993, 0.998, 0.669], ["Ti", 0.1638, 0.6675, 0.6897], ["O", 0.1553, 0.8138, 0.6678], ["O", 0.7613, 0.6533, 0.8432], ["O", 0.5129, 0.308, 0.8185], ["O", 0.0893, 0.468, 0.8541], ["Y", 0.1922, 0.4454, 0.7528], ["Ti", 0.4122, 0.4064, 0.8176], ["Y", 0.8177, 0.0859, 0.7835], ["Ti", 0.7667, 0.5015, 0.8744], ["O", 0.4943, 0.6113, 0.8231], ["Y", 0.3135, 0.5627, 0.8695], ["O", 0.1836, 0.1408, 0.9104], ["O", 0.975, 0.6842, 0.8636], ["O", 0.2776, 0.6367, 0.782], ["Ti", 0.8157, 0.3644, 0.7611], ["O", 0.6658, 0.3424, 0.6679], ["O", 0.3566, 0.1894, 0.6691], ["O", 0.0134, 0.5157, 0.6683], ["O", 0.8236, 0.6508, 0.667], ["Ti", 0.1845, 0.5238, 0.9388], ["O", 0.8308, 0.1659, 0.9597], ["O", 0.2798, 0.3404, 0.848], ["O", 0.6612, 0.8193, 0.9613], ["O", 0.0455, 0.1137, 0.7939], ["O", 0.9211, 0.5381, 0.7805], ["Ti", 0.6349, 0.7987, 0.9197], ["O", 0.333, 0.6716, 0.9629], ["Ti", 0.9163, 0.6382, 0.8184], ["O", 0.9334, 0.2869, 0.753], ["O", 0.6962, 0.6626, 0.7218], ["Ti", 0.9081, 0.3296, 0.8564], ["Ti", 0.5478, 0.6736, 0.7001], ["O", 0.8441, 0.6624, 0.9636], ["Ti", 0.1789, 0.1343, 0.766], ["O", 0.4903, 0.4888, 0.9623], ["Ti", 0.8852, 0.8204, 0.7477], ["Ti", 0.4235, 0.7742, 0.8049], ["Ti", 0.5149, 0.2251, 0.8672], ["Ti", 0.4745, 0.9241, 0.7065], ["O", 0.0224, 0.5143, 0.9604], ["O", 0.4622, 0.3082, 0.7184], ["O", 0.8213, 0.9126, 0.8416], ["Y", 0.6615, 0.1846, 0.9285], ["O", 0.8216, 0.743, 0.7872], ["O", 0.8324, 0.4526, 0.8373], ["O", 0.5583, 0.1014, 0.7233], ["O", 0.3288, 0.6794, 0.6698], ["O", 0.1907, 0.8423, 0.9622], ["Ti", 0.3616, 0.8496, 0.9334], ["Ti", 0.5289, 0.2154, 0.6949], ["O", 0.535, 0.8055, 0.7236], ["O", 0.4884, 0.4998, 0.6692], ["Ti", 0.3333, 0.3433, 0.6969], ["O", 0.4934, 0.0195, 0.6683], ["O", 0.8973, 0.2143, 0.8246], ["Y", 0.0487, 0.1471, 0.8468], ["O", 0.406, 0.0589, 0.841], ["O", 0.7764, 0.6447, 0.9033], ["O", 0.4741, 0.2015, 0.9073], ["O", 0.0293, 0.8306, 0.9137], ["Ti", 0.1825, 0.0053, 0.9351], ["O", 0.0825, 0.9326, 0.7552], ["Ti", 0.7945, 0.5734, 0.7047], ["O", 0.5033, 0.628, 0.903], ["O", 0.5403, 0.9045, 0.9134], ["O", 0.3225, 0.156, 0.962], ["Ti", 0.8968, 0.8228, 0.8751]]}, "definitions": "The barrier for holes is the channel's valence edge less the insulator's, and that for electrons is the insulator's conduction edge less the channel's. By our own rule, the glass's valence edge passes over one filled level for every 20 anions, which in oxides usually puts it 0.2 to 0.7 eV under the highest, and with nitrogen can put it further. Its conduction edge passes over up to as many empty levels that are spread over fewer than ten atoms.", "run_times": ["r²SCAN and HSE06 on the channel's crystal (8 atoms): 8 s on 16 vCPUs (Intel Xeon).", "melt, quench and vibrations of the glass with PET-MAD, 6 runs (97 atoms): 1,514 to 4,468 s each on 4 vCPUs (AMD EPYC).", "r²SCAN relaxation of the glass in the DFT code, 6 runs (97 atoms): 209 to 408 s each on 16 vCPUs (AMD EPYC).", "levels of the glass in the DFT code, once with HSE06 and twice with dielectric-dependent PBE0, 6 runs (97 atoms): 216 to 552 s each on 16 vCPUs (AMD EPYC, Intel Xeon).", "melt and quench of the insulator on the channel with PET-MAD, 10 runs (274 atoms): 628 to 1,758 s each on 16 vCPUs (AMD EPYC, Intel Xeon).", "r²SCAN relaxation of the stack in the DFT code, 10 runs (370 atoms): 175 to 387 s each on 16 vCPUs (AMD EPYC, Intel Xeon)."]}